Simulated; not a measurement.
{"formula": "Y5Au2Bi", "space_group": "I4/mcm", "property": "plasma frequency and Fermi velocity", "method": {"name": "r²SCAN", "program": "The DFT code and BoltzTraP2 26.3.1", "known_error": "In our tests on 28 metals, its plasma frequencies missed the measured ones by 13% in the median and were mostly too high, most of all in the magnets Fe and FeSn, at 1.7 and 2.6 times the measured."}, "notes": ["BoltzTraP2 interpolated the bands from 2266 irreducible k-points. The sums over the Fermi surface are at 300 K, without spin–orbit coupling. The plasma frequency is Drude's, unscreened. All electrons are taken to have one mean free path λ, which isn't calculated. Correlations that make electrons heavier are left out."], "values": {"plasma_frequency_eV": 2.04, "rms_fermi_velocity_1e5_m_per_s": 2.17, "resistivity_times_mean_free_path_1e-16_ohm_m2": 28.2, "lowest_plasma_frequency_eV": 1.85, "highest_plasma_frequency_eV": 2.37, "resistivity_times_mean_free_path_along_best_axis_1e-16_ohm_m2": 22.7, "resistivity_times_mean_free_path_along_worst_axis_1e-16_ohm_m2": 32.0}, "structure": {"cell": {"a": 8.129, "c": 13.156}, "sites": [["Y", "4c", 0, 0, 0], ["Y", "16l", 0.1549, 0.6549, 0.1396], ["Au", "8h", 0.3623, 0.8623, 0], ["Bi", "4a", 0, 0, 0.25]], "relaxed_in": "r²SCAN", "starting_structure": "a calculated one from the Alexandria database"}, "ground_state": {"method": "r²SCAN", "program": "dft", "energy_above_hull_meV_per_atom": 7, "magnetic_order": "none"}, "notes_on_the_results": {"notes": ["The plasma frequency is 1.85 eV in the ab plane and 2.37 along c, with a root mean square of 2.04. On their own k-mesh, these sums have 0.91 states per eV and atom at the Fermi level.", "The resistivity times λ is 32.0 × 10⁻¹⁶ Ω m² in the ab plane and 22.7 along c, with a harmonic mean of 28.2."]}, "run_times": {"this_property": ["r²SCAN single point with band energies, 12 runs (16 atoms, 5×5×5 k-mesh): from 9 s (bands at 27 k-points) to 74 s (bands at 1,133 k-points) on 16 vCPUs, summing to 8.3 min.", "BoltzTraP2, band interpolation and Boltzmann transport, 6 runs (16 atoms): from 3 s (9 bands, 27 irreducible k-points) to 59 s (10 bands, 2,266 irreducible k-points) on 4 vCPUs (Intel Xeon), summing to 80 s.", "Together these used 2.3 vCPU-hours."]}}